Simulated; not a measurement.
{"formula": "AcPSe", "space_group": "I4mm", "property": "Bader charges", "method": {"name": "r²SCAN+rVV10, with Bader's analysis of the density", "program": "our DFT code", "known_error": "In our tests on over 100 crystals, our DFT code's and VASP's mean charges of an element differed by 0.01 e in the median, and by about 0.3 e at most, in perchlorates, where our DFT code's match a calculation with all the electrons."}, "notes": ["Sites are numbered by element in the order of the structure's list, and are given only where an element's atoms differ by 0.05 e or more.", "A Bader charge is not an oxidation state: in a salt it's usually smaller, and in an alloy it also counts how the atoms share the space.", "Our own script averages the atoms' charges, and gives any maximum of the density on a bond between two like atoms of a non-metal or metalloid to those atoms.", "The values leave out spin–orbit coupling."], "caution": "The crystal's structure or ground state is in some doubt; see the notes after the results.", "values": {"mean_charges_e": {"Ac": 1.94, "P": -0.63, "Se": -1.31}, "charges_of_unlike_sites_e": {"Ac1": 1.9, "Ac2": 1.99, "Ac3": 1.94}, "mean_basin_volumes_Å3": {"Ac": 24.3, "P": 25.1, "Se": 32.2}}, "structure": {"cell": {"a": 6.053, "c": 17.831}, "sites": [["Ac", "2a", 0, 0, 0], ["Ac", "2a", 0, 0, 0.474], ["Ac", "4b", 0, 0.5, 0.2102], ["P", "8c", 0.187, 0.187, 0.8493], ["Se", "2a", 0, 0, 0.1756], ["Se", "2a", 0, 0, 0.6558], ["Se", "4b", 0, 0.5, 0.0314]], "relaxed_in": "r²SCAN+rVV10", "starting_structure": "a guess, made by putting other elements into another crystal's structure, and relaxing or resizing it with learned potentials"}, "ground_state": {"method": "r²SCAN+rVV10", "program": "our DFT code", "energy_above_hull_meV_per_atom": 10, "magnetic_order": "none"}, "notes_on_the_results": {"notes": ["The remaining notes are on the crystal's structure and ground state.", "The crystal lies 10 meV per atom above another structure of this formula, one from Alexandria in space group Pnma.", "In r²SCAN+rVV10, a gap as narrow as this crystal's is often half the real one, or less."]}, "run_times": {"this_property": ["Our DFT code, r²SCAN+rVV10 single point with Bader charges (12 atoms, 147 k-points): 85 s on 4 vCPUs (Intel Xeon)."]}}